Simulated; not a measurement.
{"formula": "C24H38Si2", "space_group": "P-1", "property": "orbital make-up of the electronic states", "method": {"name": "r²SCAN+rVV10, with Löwdin's projections of the states", "program": "our DFT code", "known_error": "In our tests on 61 crystals, our DFT code and VASP agreed within 0.05 eV on a centre and 1 point on a share nine times in ten, but another choice of orbitals often changes a share by 10 to 60% of itself, and typically moves a centre by 0.1 eV, or by 0.3 for an early metal's d and 0.7 for a metal's p."}, "notes": ["Our DFT code projects the states on free atoms' orbitals, made orthogonal by Löwdin's method, and our own script averages over energy, so counts and shares are approximate.", "A shell's centre is the mean energy of the middle 80% of its filled states, over all its element's atoms, and its marks are the means around their 10% and 90% points. Its count includes its share of the bonds, so a formally empty shell has one too.", "Energies are from the valence-band top, and states are counted down to −12 eV, or −17 for Si 3p and C 2p. A shell may have gaps between its marks, so its centre is a mean and needn't be a level. Weight in a distant band can pull a mark far out, and the centre too.", "The shares of the highest filled and the lowest empty state are means over any states that are degenerate with them. Those within 0.3 eV can differ, since a flatter band nearby can outweigh that state.", "The rest of the states lies in shells that aren't named, such as most elements' outer s, or in no orbital, as between the atoms.", "The remaining notes are on the crystal's structure and ground state.", "In a crystal of molecules, the gap in r²SCAN+rVV10 was typically 35 to 45% narrower than by G₀W₀ in our tests."], "values": {"filled_shells": {"Si 3p": {"electrons_per_atom": 1.9, "centre_eV": -5.3, "lower_mark_eV": null, "upper_mark_eV": -2.4}, "C 2p": {"electrons_per_atom": 3.3, "centre_eV": -5.3, "lower_mark_eV": -10.2, "upper_mark_eV": -2.2}, "H 1s": {"electrons_per_atom": 0.6, "centre_eV": -5.45, "lower_mark_eV": -8.8, "upper_mark_eV": -3.6}}, "shares_within_0.3_eV_of_the_valence_band_top_percent": {"C 2p": 92, "H 1s": 6, "Si 3p": 1, "the rest": 1}, "shares_within_0.3_eV_of_the_conduction_band_bottom_percent": {"C 2p": 79, "H 1s": 11, "Si 3p": 3, "the rest": 7}, "shares_of_the_highest_filled_state_percent": {"C 2p": 91, "H 1s": 6, "Si 3p": 1, "the rest": 1}, "shares_of_the_lowest_empty_state_percent": {"C 2p": 77, "H 1s": 13, "Si 3p": 2, "the rest": 8}}, "structure": {"cell": {"a": 6.969, "b": 8.822, "c": 9.309, "alpha": 79.79, "beta": 73.4, "gamma": 78}, "sites": [["Si", "2i", 0.2136, 0.3649, 0.2442], ["C", "2i", 0.0245, 0.5452, 0.2876], ["C", "2i", 0.1529, 0.1999, 0.3961], ["C", "2i", 0.1761, 0.0245, 0.8152], ["C", "2i", 0.1915, 0.3127, 0.0636], ["C", "2i", 0.3216, 0.8807, 0.8585], ["C", "2i", 0.3614, 0.7522, 0.2801], ["C", "2i", 0.3674, 0.7937, 0.6023], ["C", "2i", 0.394, 0.7686, 0.744], ["C", "2i", 0.4268, 0.6215, 0.3921], ["C", "2i", 0.4385, 0.6515, 0.5323], ["C", "2i", 0.4885, 0.3922, 0.2296], ["C", "2i", 0.4865, 0.4668, 0.3631], ["H", "2i", -0.0101, 0.1984, 0.4268], ["H", "2i", 0.0341, 0.5886, 0.3875], ["H", "2i", 0.0422, 0.6393, 0.1937], ["H", "2i", 0.0462, 0.9911, 0.7923], ["H", "2i", 0.037, 0.2887, 0.085], ["H", "2i", 0.1284, 0.4822, 0.6902], ["H", "2i", 0.1194, 0.0985, 0.9056], ["H", "2i", 0.1973, 0.2106, 0.4967], ["H", "2i", 0.2052, 0.81, 0.3226], ["H", "2i", 0.2111, 0.4071, 0.9699], ["H", "2i", 0.2319, 0.0881, 0.3572], ["H", "2i", 0.2505, 0.0949, 0.7138], ["H", "2i", 0.2477, 0.8193, 0.9673], ["H", "2i", 0.2967, 0.2085, 0.0261], ["H", "2i", 0.2974, 0.9029, 0.5506], ["H", "2i", 0.3713, 0.7106, 0.1744], ["H", "2i", 0.4586, 0.8413, 0.2542], ["H", "2i", 0.4512, 0.9173, 0.8803], ["H", "2i", 0.4539, 0.5433, 0.8812]], "relaxed_in": "r²SCAN+rVV10", "starting_structure": "a measured one from the Crystallography Open Database"}, "ground_state": {"method": "r²SCAN+rVV10", "program": "our DFT code", "energy_above_hull_meV_per_atom": 80, "magnetic_order": "none"}, "notes_on_the_results": {"notes": ["Part of Si 3p lies far down, among the s bands, which pull its lower mark down to −13.0 eV, so that isn't given as a value.", "The remaining notes are on the crystal's structure and ground state.", "Its volume ends 7% smaller than in the measured structure from which it began. The calculation leaves out thermal and zero-point expansion."]}, "run_times": {"this_property": ["Our DFT code, r²SCAN+rVV10 single point with density of states (64 atoms, 36 k-points, 441-point k-mesh for the density of states): 2.4 min on 16 vCPUs (Intel Xeon)."]}}